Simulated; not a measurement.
{"formula": "C18H16N14O2Zn", "space_group": "P-1", "property": "relaxed structure and formation energy", "method": {"name": "r²SCAN+rVV10", "program": "dft", "known_error": "On molecular and organic crystals with hydrogen in our tests, none with a Hubbard U, it put 14 formation energies 0.1 eV per atom below their measured enthalpies, and made volumes 5% too small, on average. Its competing phases and elements may have used one too. Put on one zero, their energies agreed within 0.13 meV per atom in nine of ten, but about one magnetic run in fifty ended in another state."}, "notes": ["The hull is built from a list of measured and predicted phases of these elements, in the same method. Most of those were relaxed by a learned potential and then loosely by DFT, which in a few left the potential's cell as it was.", "The formation energy leaves out zero-point energy, which matters with so much hydrogen.", "An organic compound can lie far above the hull and still keep, since its bonds change only over high barriers.", "The groups are judged by their atoms' distances, and leave out bonds to metals.", "A label such as C1 counts that element's sites, in the structure's order.", "The formation energy is relative to hcp Zn, graphite, O₂ molecules, N₂ molecules and H₂ molecules.", "Our list of phases has no other structure of this formula, so none was compared.", "The gap in r²SCAN+rVV10 is typically 20 to 30% too narrow, by our tests."], "structure": {"cell": {"a": 7.271, "b": 7.581, "c": 9.31, "alpha": 99.72, "beta": 96.35, "gamma": 110.29}, "sites": [["Zn", "1a", 0, 0, 0], ["C", "2i", 0.0747, 0.0737, 0.3362], ["C", "2i", 0.1166, 0.3416, 0.2793], ["C", "2i", 0.2577, 0.7154, 0.5052], ["C", "2i", 0.2728, 0.5456, 0.5329], ["C", "2i", 0.3587, 0.8871, 0.6087], ["C", "2i", 0.3827, 0.5451, 0.6649], ["C", "2i", 0.4041, 0.9262, 0.158], ["C", "2i", 0.4768, 0.8906, 0.7395], ["C", "2i", 0.484, 0.7177, 0.767], ["O", "2i", 0.1919, 0.2392, 0.9229], ["N", "2i", 0.0501, 0.1545, 0.2196], ["N", "2i", 0.1529, 0.199, 0.4633], ["N", "2i", 0.1701, 0.7025, 0.9981], ["N", "2i", 0.1792, 0.3705, 0.4255], ["N", "2i", 0.2347, 0.8898, 0.0629], ["N", "2i", 0.294, 0.6295, 0.0501], ["N", "2i", 0.4437, 0.7656, 0.1512], ["H", "2i", 0.0289, 0.9203, 0.3255], ["H", "2i", 0.1234, 0.4528, 0.2194], ["H", "2i", 0.1677, 0.7136, 0.4037], ["H", "2i", 0.2249, 0.3763, 0.9699], ["H", "2i", 0.3115, 0.2332, 0.8857], ["H", "2i", 0.3486, 1.0198, 0.5872], ["H", "2i", 0.3917, 0.4118, 0.6857], ["H", "2i", 0.4284, 0.2814, 0.131]], "relaxed_in": "r²SCAN+rVV10", "before_relaxation": {"source": "a measured one from the Crystallography Open Database", "space_group": "P-1", "cell": {"a": 7.421, "b": 7.643, "c": 9.499, "alpha": 99.81, "beta": 97.75, "gamma": 110.09}, "sites": [["Zn", "1a", 0, 0, 0], ["C", "2i", 0.0729, 0.0752, 0.3345], ["C", "2i", 0.1195, 0.3395, 0.2786], ["C", "2i", 0.26, 0.7144, 0.5045], ["C", "2i", 0.2723, 0.5458, 0.5313], ["C", "2i", 0.3611, 0.8843, 0.6076], ["C", "2i", 0.3798, 0.5454, 0.6624], ["C", "2i", 0.4037, 0.9282, 0.1585], ["C", "2i", 0.4765, 0.8881, 0.7377], ["C", "2i", 0.4803, 0.7157, 0.7642], ["O", "2i", 0.1931, 0.2374, 0.9281], ["N", "2i", 0.0525, 0.1544, 0.2184], ["N", "2i", 0.1483, 0.1989, 0.4607], ["N", "2i", 0.1705, 0.7038, 0.9997], ["N", "2i", 0.178, 0.3703, 0.4231], ["N", "2i", 0.2344, 0.8916, 0.0657], ["N", "2i", 0.2957, 0.6332, 0.0501], ["N", "2i", 0.4465, 0.7711, 0.1504], ["H", "2i", 0.0361, 0.9438, 0.325], ["H", "2i", 0.1252, 0.4346, 0.228], ["H", "2i", 0.1841, 0.7131, 0.4177], ["H", "2i", 0.1938, 0.3351, 0.9713], ["H", "2i", 0.2914, 0.2333, 0.8925], ["H", "2i", 0.3521, 0.9975, 0.5901], ["H", "2i", 0.384, 0.4312, 0.6813], ["H", "2i", 0.4479, 0.2845, 0.1477]]}}, "values": {"formation_energy_eV_per_atom": -0.056, "energy_above_hull_meV_per_atom": 235, "cohesive_energy_eV_per_atom": 4.97, "band_gap_eV": 3.27, "gap_is_direct": false, "least_direct_gap_eV": 3.29, "density_g_per_cm3": 1.87, "volume_Å3_per_atom": 9.15, "magnetic_order": "none", "covalent_groups_of_non_metals_per_formula_unit": {"C9H6N7": 2, "H2O": 2}, "dimensions_of_bonding": 1, "is_polar": false, "nearest_neighbours_Å": {"O–H": 0.98, "C–H": 1.08, "N–N": 1.3, "C–N": 1.31, "C–C": 1.38, "Zn–N": 2.1}, "neighbours": {"Zn": "4 N (2 at 2.10 and 2 at 2.21 Å) and 2 O at 2.16 Å [ZnN₄O₂ octahedron, angles 84 to 96°]", "C1 and C2": "1 H at 1.08 Å and 2 N at 1.31 to 1.36 Å (N–C–N 109 to 114°)", "C3, C5, C6 and C9": "1 H at 1.08 Å and 2 C at 1.38 to 1.40 Å (C–C–C 119 to 121°)", "C4": "2 C at 1.39 Å and 1 N at 1.41 Å", "C7": "2 N at 1.34 and 1.35 Å and 1 C at 1.46 Å", "C8": "3 C (2 at 1.40 and 1 at 1.46 Å)", "O": "2 H at 0.98 and 0.99 Å (106° apart) and 1 Zn at 2.16 Å", "N1": "2 C at 1.32 and 1.36 Å (104° apart) and 1 Zn at 2.10 Å", "N2 and N7": "1 C at 1.31 to 1.34 Å and 1 N at 1.34 to 1.36 Å (C–N–N 103 to 105°)", "N3 and N6": "2 N at 1.30 to 1.34 Å (109 to 110° apart)", "N4": "2 C at 1.34 and 1.41 Å and 1 N at 1.36 Å", "N5": "1 N at 1.34 Å, 1 C at 1.35 Å (N–N–C 106°) and 1 Zn at 2.21 Å", "H1, H2, H3, H6, H7 and H8": "1 C at 1.08 Å", "H4 and H5": "1 O at 0.98 to 0.99 Å, facing 1 N at 1.81 to 1.85 Å (O–H···N 170 to 177°)"}, "lowest_mixture_of_other_formulas": [{"formula": "C3H6N6", "space_group": "P2_1/c", "share_of_atoms": 0.637, "formation_energy_eV_per_atom": -0.23}, {"formula": "C", "share_of_atoms": 0.216}, {"formula": "NH4CH2O2N", "space_group": "Ibam", "share_of_atoms": 0.108, "formation_energy_eV_per_atom": -0.731, "structure_is_from": "the Materials Project"}, {"formula": "ZnO", "space_group": "P6_3mc", "share_of_atoms": 0.039, "formation_energy_eV_per_atom": -1.665, "structure_is_from": "the Materials Project"}], "energy_above_that_mixture_meV_per_atom": 235}, "measured": ["Measured at an unlisted temperature: a = 7.421 Å, b = 7.643 Å, c = 9.499 Å, α = 99.81°, β = 97.75° and γ = 110.09° (Du et al., RSC Adv., 2016; COD 7226825). The relaxed volume is 4.3% smaller. In the measured cell, the relaxed fractional coordinates put every atom but H within 0.06 Å of its measured place, and every H within 0.33 Å. A measured place of H is often rough, above all where it was found with X-rays, which hardly see H and put it too near the atom that it is bonded to."], "notes_on_the_results": {"notes": ["DFT reaches this structure both by itself and after a learned potential has taken the relaxation's first steps. No distortion of lower symmetry was looked for, except any that an order of spins or orbitals brings, so the crystal may be unstable against one.", "The strongest bonds, judged by their lengths, form chains, and the shortest contact between those is N–H at 1.81 Å. Between atoms other than H it is O–N at 2.79 Å.", "No moments survive from a start with parallel spins.", "The band gap is indirect, from the zone-boundary point k = (0, 0.5, 0) to the zone-boundary point k = (0, 0, 0.5). The least direct gap lies at the zone-boundary point k = (0, 0.5, 0). Here k is in the reciprocal axes of the conventional cell."]}, "run_times": {"relaxation_and_ground_state": ["The learned potential PET-MAD, first guess at the structure, which DFT may not use (51 atoms): 24 s on 4 vCPUs (Intel Xeon).", "r²SCAN+rVV10 single point, 2 runs (51 atoms, 18 k-points, spin-polarised): 11 to 13 s each on 16 vCPUs (AMD EPYC).", "r²SCAN+rVV10 relaxation, 4 runs (51 atoms): from 25 s (100 k-points, 2 steps) to 28 s (18 k-points, 15 steps) on 16 vCPUs (AMD EPYC), summing to 1.8 min.", "r²SCAN+rVV10 single point with band energies, 2 runs (51 atoms, 24 k-points): 15 s (bands at 53 k-points) and 27 s (bands at 107 k-points) on 16 vCPUs (AMD EPYC).", "Together these used 47 vCPU-minutes."]}}